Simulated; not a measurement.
{"formula": "AgIrF7", "space_group": "Pnma", "property": "relaxed structure and formation energy", "method": {"name": "r²SCAN", "program": "our DFT code", "known_error": "On oxides and halides in our tests, it missed measured formation enthalpies by 0.07 eV per atom and volumes by 1% on average. Its competing phases and elements may have used any of our builds. Put on one zero, their energies agreed within 0.13 meV per atom in nine of ten, but about one magnetic run in fifty ended in another state."}, "notes": ["A learned potential took the relaxation's first steps, and DFT finished it. No distortion of lower symmetry was looked for, except any that an order of spins or orbitals brings, so the crystal may be unstable against one.", "The values with spin–orbit coupling rest on a further run, with no atom moved and the spins started along c. All the others leave it out. In our tests on six compounds, our DFT code and VASP differed by 0.01 eV per atom on average in the coupling's effect on the formation energy.", "The hull is built from a list of measured and predicted phases of these elements, in the same method. Most of those were relaxed by a learned potential and then loosely by DFT, which in a few left the potential's cell as it was.", "In our tests the cohesive energies of 22 transition metals missed by 0.4 eV per atom on average, and a compound carries its elements' errors in proportion.", "A label such as F1 counts that element's sites, in the structure's order.", "The formation energy is relative to fcc Ag, fcc Ir and F₂ molecules.", "Our list of phases has no other structure of this formula, so none was compared.", "The magnetic orders were compared without spin–orbit coupling, which is strong on Ir, and can change which is lowest.", "r²SCAN can choose the wrong magnetic order, or give one to a crystal that really has none."], "caution": "Some of these results are doubtful; see the notes after them.", "values": {"formation_energy_eV_per_atom": -1.564, "energy_above_hull_meV_per_atom": 7, "cohesive_energy_eV_per_atom": 3.36, "band_gap_eV": 0.2, "gap_is_direct": true, "least_direct_gap_eV": 0.2, "density_g_per_cm3": 4.96, "volume_Å3_per_atom": 16.12, "magnetic_order": "antiferromagnetic", "kind_of_order_is_decided_in_this_method": true, "net_moment_μB_per_formula_unit": 0.0, "formation_energy_with_spin_orbit_eV_per_atom": -1.584, "band_gap_with_spin_orbit_eV": 0.23, "dimensions_of_bonding": 3, "is_polar": false, "nearest_neighbours_Å": {"Ir–F": 1.83, "Ag–F": 2.03}, "neighbours": {"Ag": "7 F (2 at 2.03 and 5 at 2.35 to 2.59 Å, the nearest two 177° apart) [distorted AgF₇ pentagonal bipyramid]", "Ir": "6 F at 1.83 to 1.90 Å [IrF₆ octahedron, angles 86 to 94°]", "F1, F4 and F5": "1 Ir at 1.86 to 1.90 Å and 1 Ag at 2.35 to 2.59 Å (Ir–F–Ag 105 to 144°)", "F2": "1 Ir at 1.83 Å", "F3": "2 Ag at 2.03 Å (153° apart)"}, "shortest_distances_of_other_pairs_Å": {"Ag–Ir": 3.48, "Ag–Ag": 3.95}, "lowest_mixture_of_other_formulas": [{"formula": "AgIrF6", "space_group": "R-3", "share_of_atoms": 0.444, "formation_energy_eV_per_atom": -1.606, "structure_is_from": "OQMD"}, {"formula": "IrF6", "space_group": "Pnma", "share_of_atoms": 0.389, "formation_energy_eV_per_atom": -1.634, "structure_is_from": "the Materials Project"}, {"formula": "AgF2", "space_group": "Pbca", "share_of_atoms": 0.167, "formation_energy_eV_per_atom": -1.328, "structure_is_from": "the Materials Project"}], "energy_above_that_mixture_meV_per_atom": 7}, "measured": ["Measured at an unlisted temperature: a = 7.628 Å, b = 7.067 Å and c = 10.253 Å (Lucier et al., Inorganic Chemistry, 1995; COD 4331395). The relaxed volume is 5.0% larger. In the measured cell, the relaxed fractional coordinates put every atom within 0.16 Å of its measured place.", "Measured: volume 15.35 Å³/atom (diffraction)."], "structure": {"cell": {"a": 7.891, "b": 7.078, "c": 10.388}, "sites": [["Ag", "4c", 0.1497, 0.25, 0.245], ["Ir", "4c", 0.3057, 0.25, 0.5587], ["F", "4c", 0.0209, 0.25, 0.0154], ["F", "4c", 0.0945, 0.25, 0.6317], ["F", "4c", 0.4012, 0.25, 0.2039], ["F", "8d", 0.119, 0.5657, 0.1793], ["F", "8d", 0.2352, 0.0674, 0.4365]], "relaxed_in": "r²SCAN", "before_relaxation": {"source": "a calculated one from the Open Quantum Materials Database", "space_group": "Pnma", "cell": {"a": 7.153, "b": 6.855, "c": 9.89}, "sites": [["Ag", "4c", 0.1529, 0.25, 0.2404], ["Ir", "4c", 0.3116, 0.25, 0.5625], ["F", "4c", 0.0598, 0.25, 0.0055], ["F", "4c", 0.0666, 0.25, 0.6261], ["F", "4c", 0.4093, 0.25, 0.149], ["F", "8d", 0.1067, 0.5646, 0.1939], ["F", "8d", 0.247, 0.055, 0.4327]]}}, "notes_on_the_results": {"notes": ["The crystal's relaxation moved far from the starting structure.", "Through its 7 F, Ag shares an edge with 1 Ir, and corners with 2 Ag and 3 Ir. Through its 6 F, Ir shares an edge with 1 Ag, and corners with 3 Ag.", "Without a learned potential's first steps, DFT ends in a similar structure, which isn't clearly lower.", "The relaxed crystal is itself among the listed phases, one from the Materials Project, and the Materials Project or the COD lists a sample in its space group.", "The band gap is direct, at the zone-boundary point k = (0.5, 0, 0). The valence bands are as high at a point near k = (0, 0.2, 0), to within 0.01 eV. Here k is in the reciprocal axes of the conventional cell.", "Spin–orbit coupling changes the gap by at most a third, and on average narrows the direct gaps by under a third of the least one, so the bands are taken not to be inverted by it. Its band edges weren't searched for again with spin–orbit coupling, so its gap with that may be too wide.", "Without a U, the gap in r²SCAN of a compound with moments on an open d shell can be several times too narrow."]}, "run_times": {"relaxation_and_ground_state": ["The learned potential PET-MAD, first guess at the structure, which DFT may not use (36 atoms): 14 s on 4 vCPUs (Intel Xeon).", "Our DFT code, r²SCAN single point, 90 runs (spin-polarised): from 8 s (36 atoms, 36 k-points, light settings) to 2.6 min (36 atoms, 72 k-points) on 16 vCPUs, summing to 47 min.", "Our DFT code, r²SCAN single point, 2 runs (36 atoms, 36 k-points, light settings): 41 to 43 s each on 4 vCPUs (Intel Xeon).", "Our DFT code, r²SCAN relaxation, 6 runs (36 atoms, spin-polarised): from 37 s (36 k-points, 7 steps) to 3.4 min (72 k-points, 8 steps) on 16 vCPUs, summing to 7.9 min.", "Our DFT code, r²SCAN single point, 43 runs (36 atoms, 36 k-points, spin-polarised, light settings): 29 s to 3.0 min each on 16 vCPUs, summing to 55 min.", "Our DFT code, r²SCAN single point with band energies, 3 runs (36 atoms, spin-polarised): from 94 s (24 k-points, bands at 13 k-points) to 3.4 min (72 k-points, bands at 74 k-points) on 16 vCPUs, summing to 6.6 min.", "Our DFT code, r²SCAN+SOC single point with band energies (36 atoms, 24 k-points, bands at 13 k-points): 83 s on 16 vCPUs (Intel Xeon).", "Together these used 32 vCPU-hours."]}}